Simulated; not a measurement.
{"formula": "Cu3P4S3Br3", "space_group": "Pnma", "property": "point defect", "of": {"defect": "S vacancy", "site": ["S", "4c", 0.4415, 0.25, 0.3818]}, "method": {"name": "r²SCAN supercell at one k-point, searched from several starting structures in PBEsol, corrected for its size, and set against HSE06's band edges", "program": "VASP 6.6.1, with our DFT code for the band edges and the permittivity, and pydefect 0.10.1 for the correction", "known_error": "Seven anion vacancies' levels were 0.6 eV from measured ones on average; formation energies were 0.5 eV off for Schottky and Frenkel pairs, nearly all in halides, and a like calculation of neutral oxygen vacancies was 0.8 eV off."}, "notes": ["The remaining notes are on the crystal's structure and ground state.", "r²SCAN binds monovalent Cu in halides too weakly against divalent Cu and the metal, by 0.3 to 0.5 eV for each Cu atom in our tests against measurement. So it makes the real CuCl, CuBr and CuI unstable, and halides with less Cu too stable.", "r²SCAN puts Cu's and Ag's filled d levels too high, so such a compound's gap is typically 0.6 to 1.1 eV too narrow, and can close."], "caution": "Some of these results are doubtful; see the notes after them.", "values": {"host_band_gap_eV": 2.71, "stable_charges": [0, -1, -2], "transition_levels": [{"charges": "0/-1", "above_valence_band_eV": 1.97, "below_conduction_band_eV": 0.74}, {"charges": "-1/-2", "above_valence_band_eV": 2.51, "below_conduction_band_eV": 0.2}], "formation_energy_with_fermi_level_at_valence_band_top_eV": {"0": 1.17, "-1": 3.14, "-2": 5.65}, "formation_energy_with_fermi_level_in_mid_gap_eV": 1.17, "growth_for_these_energies": {"chemical_potentials_from_elements_at_0_K_eV": {"S": -0.5}, "in_equilibrium_with": ["the phases into which the crystal would decompose, in its place", "solid Cu₃Br₄ from OQMD", "solid Cu₂P₇ from the Materials Project", "solid Cu₃PS₄ from the Materials Project", "solid Cu₇P₁₂S₉Br₇ from OQMD"]}, "unpaired_electrons": {"0": 0, "-1": 1, "-2": 0}, "capture_of_a_carrier": {"charge_before": -1, "captures": "hole", "zero_phonon_line_eV": 1.97, "relaxation_energy_eV": 0.57, "mean_phonon_energy_meV": 31, "huang_rhys_factor": 18.5, "classical_barrier_to_nonradiative_capture_eV": 0.85, "emission_peak_if_radiative_eV": 1.39, "emission_width_at_300_K_eV": 0.43}}, "structure": {"cell": {"a": 18.899, "b": 9.852, "c": 6.611}, "sites": [["Cu", "4c", 0.1335, 0.25, -0.0224], ["Cu", "8d", 0.1843, 0.0172, 0.4688], ["P", "4c", 0.0232, 0.25, 0.8982], ["P", "4c", 0.3508, 0.25, 0.5622], ["P", "8d", 0.1147, 0.6345, 0.3373], ["S", "4c", 0.4415, 0.25, 0.3818], ["S", "8d", 0.0086, 0.5856, 0.2837], ["Br", "4c", 0.1566, 0.25, 0.3414], ["Br", "8d", 0.1959, 0.0488, 0.836]], "relaxed_in": "r²SCAN", "starting_structure": "a calculated one from the Materials Project"}, "ground_state": {"method": "r²SCAN", "program": "our DFT code", "energy_above_hull_meV_per_atom": 14, "magnetic_order": "none"}, "notes_on_the_results": {"notes": ["Charges from +2 to −2 were calculated, in a supercell of 104 atoms whose images lie 11.9 Å apart. There, at one mean-value k-point, away from Γ, VASP relaxed 16 defect structures with PBEsol, and then, with r²SCAN, the best at each charge that the defect held. A relaxation stops, often at its first step in the second functional, once it is predicted to gain under 4 meV more in the first or 8 meV in the second, and that gain is counted. One that runs out of steps may have up to 50 meV left. The size correction (after Kumagai and Oba) uses a static permittivity of 5.8 to 7.4 by axis. Of two sites it is on the one that is lowest at a charge of 0, by 0.19 eV in PBEsol. Its other charges were started only there, and on another site its levels may differ.", "Aligned by the mean electrostatic potential, HSE06's valence-band top lies 0.71 eV below r²SCAN's, and its conduction-band bottom 0.27 eV above r²SCAN's, whose gap is 1.73 eV with the supercell's settings. Unless it is said below, a deep level stays put while those edges move, so its depth changes by that edge's shift.", "At a charge of 0, its 2 nearest P (at first 2.09 to 2.12 Å away) move by up to 0.1 Å outwards and 0.7 Å inwards, and two P have formed a bond of 2.32 Å. At a charge of −1, with one unpaired electron and 63% of the atoms' spin on two P and one Cu, its 2 nearest P (at first 2.09 to 2.12 Å away) move by up to 0.4 Å inwards. At a charge of −2, its 2 nearest P (at first 2.09 to 2.12 Å away) move by up to 0.1 Å outwards and 0.2 Å inwards.", "By these energies the crystal can't form from Br₂ at 1000 K and 1 bar (−1.08 eV for Br), so, of the growths that its competing phases allow, the one that needs the least of that gas is taken, whether or not it is the best. These energies put the crystal 14 meV per atom above its competing phases of other formulas, which is within the functional's error, so it is taken as level with them, which narrows the chemical potentials' range or fixes them.", "At a charge of −1 the defect can capture a hole from the valence-band top, which frees 1.97 eV. The atoms then move, by 4.5 amu^½ Å in mass-weighted distance, and give 0.57 eV to phonons, so the emission peaks at 1.39 eV. Of that relaxation, 0.06 eV is the correction for the cell's size, mostly for the ions' polarisation beyond it. The motion and its forces are only those within the cell. By the forces that set off that motion, the phonons' mean energy is 31 meV, and so the Huang–Rhys factor is 18. That makes the band 0.31 eV wide at half its height in the cold, and 0.43 eV at 300 K. The two states' parabolas cross 0.85 eV up, which is the classical barrier to capture without light. Any error in HSE06's gap passes into these energies. Stiff modes rule the phonons' mean energy, so the Huang–Rhys factor is a lower bound. In our tests in GaN, this method's emission peaks were 0.15 to 0.9 eV too low.", "That near the conduction-band bottom, and at so high a charge, (−1/−2) may not lie in the gap at all, given the error of the correction for the cell's size.", "The level (−1/−2) lies inside r²SCAN's own conduction band, and would leave the gap if it moved with that edge to HSE06's. By this method, the last electron at a charge of −2 is bound hardly more deeply, if at all, than one that traps itself in the perfect crystal, which gains 0.34 eV with its self-interaction avoided. So it may belong or pass to the host, and that charge may not be stable. HSE06 often makes so wide a gap too narrow, by a few tenths of an eV or, in the widest, by over 2 eV, so levels may lie further from one edge or both than is given, and one just inside the true gap may be missed. The edges' error also passes into the formation energies of charged states, and of those with a shallow or localised carrier."]}, "run_times": {"this_property": ["Our DFT code, r²SCAN single point (52 atoms, 8 k-points): 27 s on 4 vCPUs (AMD EPYC).", "Our DFT code, HSE06 single point with band energies (52 atoms, 4 k-points, bands at 1 k-point): 3.5 min on 32 vCPUs (AMD EPYC).", "Our DFT code, r²SCAN single point with band energies (52 atoms, 30 k-points, bands at 4 k-points): 26 s on 16 vCPUs (AMD EPYC).", "Our DFT code, r²SCAN DFPT Γ-point phonons, permittivity and Born charges with their ground state (52 atoms, 12 k-points, further k-points of its own for the field's response): 5.8 min on 16 vCPUs (AMD EPYC).", "pydefect, finite-size charge corrections, 15 runs: 2 to 3 s each on 4 vCPUs, summing to 33 s.", "Its runs, timed or not, include those on the perfect crystal, and any on an element, but not those behind its hull of competing phases."]}}